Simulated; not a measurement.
{"formula": "C6H8O4Zn", "space_group": "P2/c", "property": "refractive index and optical absorption", "method": {"name": "r²SCAN+rVV10 by independent particles, moved to HSE06's gap, without excitons, local fields, phonons or spin–orbit coupling", "program": "dft", "known_error": "In our tests on 54 crystals with direct gaps over 1.2 eV, it missed the refractive index measured below the gap by 3% on average, while Abbe numbers were about a quarter too high, and absorption near the edge was often only half the measured."}, "notes": ["The onsets share the error of HSE06's gap. In our tests on 19 crystals other than halides to which it gave over 6 eV, HSE06 missed the measured gap, mostly an edge of absorption, by 0.65 eV on average, and was usually too narrow.", "The remaining notes are on the crystal's structure and ground state.", "The gap in r²SCAN+rVV10 is typically 20 to 30% too narrow, by our tests."], "structure": {"cell": {"a": 15.873, "b": 4.741, "c": 9.132, "beta": 90.78}, "sites": [["Zn", "4g", 0.244, 0.0382, 0.2095], ["H", "4g", -0.0035, 0.2788, 0.8778], ["H", "4g", 0.0645, 0.2648, 0.0297], ["H", "4g", 0.0626, 0.248, 0.3083], ["H", "4g", 0.1321, 0.2802, 0.4546], ["H", "4g", 0.362, 0.4492, 0.0946], ["H", "4g", 0.4228, 0.1464, 0.1185], ["H", "4g", 0.4421, 0.4231, 0.3704], ["H", "4g", 0.5011, 0.2667, 0.8842], ["C", "4g", 0.0309, 0.4112, 0.9564], ["C", "4g", 0.0943, 0.4056, 0.3773], ["C", "4g", 0.1552, 0.4369, 0.7828], ["C", "4g", 0.3357, 0.1256, 0.9429], ["C", "4g", 0.3979, 0.2899, 0.0344], ["C", "4g", 0.4686, 0.426, 0.9493], ["O", "4g", 0.1443, 0.1751, 0.7639], ["O", "4g", 0.2167, 0.4371, 0.2245], ["O", "4g", 0.2722, 0.0116, 0.0019], ["O", "4g", 0.3468, 0.1037, 0.8066]], "relaxed_in": "r²SCAN+rVV10", "starting_structure": "a measured one from the Crystallography Open Database"}, "values": {"refractive_index_at_long_wavelengths": 1.6, "electronic_permittivity": 2.55, "refractive_index_at_589_nm": 1.61, "refractive_index_at_589_nm_by_polarisation": {"at 41° from a": 1.57, "along b": 1.61, "at 40° from c": 1.65}, "birefringence_at_long_wavelengths": 0.081, "birefringence_at_589_nm": 0.085, "abbe_number": 64, "onset_of_direct_absorption_at_1_per_μm_eV": 7.15, "onset_above_band_gap_eV": 0.28, "onset_of_direct_absorption_at_10_per_μm_eV": 7.35, "direct_absorption_at_589_nm_per_μm": 0, "efficiency_of_an_ideal_solar_cell_0.5_μm_thick_by_direct_absorption_percent": 0.0}, "ground_state": {"method": "r²SCAN+rVV10", "program": "dft", "energy_above_hull_meV_per_atom": 94, "magnetic_order": "none"}, "notes_on_the_results": {"notes": ["Every transition is moved up by 1.43 eV, which makes the least direct gap 6.96 eV, as in HSE06. The band gap in HSE06 is 6.87 eV, and without phonons nothing is absorbed between the two.", "The transition across r²SCAN+rVV10's least direct gap, at Γ, is weak: its Kane energy 2|p|²/m is 0.12 eV, as a mean over polarisations. The first transition at that point whose mean Kane energy is 1 eV or more lies 0.99 eV higher.", "Some polarisation reaches 1 per μm at 7.04 eV, and at 7.23 eV all of them do, a spread of 0.19 eV. The first polarisation lies at 43° from c and the last at 34° from a, 80° apart.", "Up to 14 eV, the mean ε₂, smoothed by 0.1 eV, has peaks of 2.3 at 8.4 eV and 1.9 at 10.7 eV."]}, "run_times": {"this_property": ["HSE06 single point with band energies (76 atoms, 8 k-points, bands at 5 k-points): 43 s on 16 vCPUs (AMD EPYC).", "r²SCAN+rVV10 single point with independent-particle optics (76 atoms, 30 k-points, 320 bands, k·p interpolation between the k-points): 64 s on 16 vCPUs (AMD EPYC).", "r²SCAN+rVV10 single point with independent-particle optics (76 atoms, 30 k-points, 1 k-point for the optics, 127 empty bands): 48 s on 16 vCPUs (AMD EPYC).", "Together these used 41 vCPU-minutes."]}}